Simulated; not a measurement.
{"step": "NH* → H* + N*", "face": "Al₃Ta(110)", "about": "Part of a network of reactions for the thermal atomic layer deposition of Al3Ta on itself. The slab was cut from the crystal at rev-vdW-DF2's lattice (a = 3.846, c = 8.550 Å), and is 8.1 Å thick, with its lowest 57% of atoms held and Al outermost. In rev-vdW-DF2 it had the lowest surface energy of 23 endings of 9 low-index faces that aren't polar, each in its smallest cell, at chemical potentials midway between those of the film's equilibria with its two neighbouring solids. In rev-vdW-DF2's tests of this slab with Cl, CO and an adatom, a finer k-mesh than the energies' moved an energy of adsorption by up to 0.01 eV (0.7%), a wider cell (where the site was the same) by 0.01 eV (0.6%), and more held layers by 0.04 eV (2.3%), where the percentages are of those energies' mean size.", "method": "Plane-wave PAW DFT in our DFT code. rev-vdW-DF2 made the structures and vibrations, from starts that learned potentials proposed, and r²SCAN+rVV10, optB88-vdW and RPBE are single points on those structures. optB88-vdW is close kin to rev-vdW-DF2, so their agreement shows little, and RPBE has no dispersion, so it binds large fragments too weakly. A star marks what is adsorbed. Each fragment is alone in its cell on a clean face, where a film that grows is crowded and rough. Energies are electronic, with no zero-point energy unless they say so. The slab is Al66Ta18, with its lowest 48 atoms held, in a cell of 1.40 nm² by 22.5 Å, with a dipole correction. Its k-mesh is 2×2 shifted for structures and 3×3 for energies, which are extrapolated from a Gaussian smearing of 0.2 eV. Each energy had a search for lower electronic states. rev-vdW-DF2's also tested for a magnet, and the other methods have spin only where it found one. Wavenumbers are with the slab held still, so by the reduced mass the stretch of a bond to one of its atoms is too low, by up to about half where that atom is much the lighter. Reactants and products are each at their lowest found, and apart, from runs that aren't among those timed here. Atoms count as bonded within 1.22 times the sum of their covalent radii plus 0.1 Å, and hollows of different stacking aren't told apart.", "search": "The learned potential PET-MAD began 18 scans and 40 guesses with the bonds half made, and refined the lowest, which it also tried at 24 other places. Another learned potential climbed from 32 copies of the lowest tops. DFT tried 1 of the lowest paths, and a lower one may exist. Moves between sites and conformers are taken to be faster than the step. One calculator jumped between all these structures, which is the likely cause of any warning on its trajectory's energy.", "known_errors": ["Against 15 barriers of small molecules on Ru, Rh, Ir and NiAl, derived from measurements (three are those of functionals that match molecular beams, one of them RPBE), the mean absolute error was 0.41 eV (46% of the mean size) in rev-vdW-DF2, 0.50 (55%) in r²SCAN+rVV10, 0.35 (39%) in optB88-vdW and 0.16 (18%) in RPBE. On average rev-vdW-DF2 put the 7 from the gas 0.56 eV (77%) too low, the 5 splittings on the surface 0.29 eV (31%) too low and the 3 recombinations 0.28 eV (22%) too high. In rev-vdW-DF2, 29 differences between them of over 0.2 eV (0.87 on average) were 58% off, and 86% had the right sign. So rev-vdW-DF2 missed our pass mark (0.2 eV and 25%, with differences under 50% off and 85% right in sign). RPBE met it. Trends between faces are barely tested. No measured case had a halogen, a precursor or a large ligand, or was on Mo or a silicide.", "A random 162 steps were searched again on PET-MAD alone, about three times as hard and from another seed. In rev-vdW-DF2 its top was over 0.1 eV lower (about 14% of a typical barrier) in 24, and that much higher in 11. Only 10 of the lower ones were converged saddles that lead to the products, and those were at most 0.5 eV lower.", "As a test of the program alone, VASP made r²SCAN+rVV10 single points on the same structures for 1099 steps of smaller fragments without spin. Its barriers differed from our DFT code's by a mean 0.004 eV (0.6% of their mean size), and by at most 0.03."], "outcome": "The top is a saddle that was converged on DFT's forces, with a negative curvature along its mode. DFT relaxations from its two sides gave the structures before and after it. Those could stop at 0.05 eV/Å, so either may be a shelf and no true minimum.", "top_above_the_reactants_eV": {"rev-vdW-DF2": 1.68, "r²SCAN+rVV10": 1.82, "optB88-vdW": 1.71, "RPBE": 1.71, "range": "0.14 eV, 8% of their mean size (0.14 eV without RPBE)"}, "reaction_energy_eV": {"rev-vdW-DF2": 0.96, "r²SCAN+rVV10": 1.1, "optB88-vdW": 0.91, "RPBE": 0.99, "range": "0.19 eV, 19% of their mean size (0.19 eV without RPBE)", "signs": "agree"}, "rates": {"about": "By transition-state theory, at kT/h over the highest in free energy of the top and the two sides, with no tunnelling, diffusion or count of equivalent paths. Where two fragments meet, a constant is per site, and is to be multiplied by both coverages. The adsorbate's atoms vibrate harmonically on a rigid slab, with imaginary modes and those under 50 cm⁻¹ raised to that, which understates the entropy of what is loosely bound.", "°C": [200, 300, 400], "forward": {"rev-vdW-DF2_zero_point_change_to_the_top_eV": -0.19, "rev-vdW-DF2_prefactor_over_the_top_at_300_°C_per_s": "1.4e+13", "log10_rate_constant_per_s": {"rev-vdW-DF2": [-2.8, 0.1, 2.1], "r²SCAN+rVV10": [-4.3, -1.2, 1.0], "optB88-vdW": [-3.0, -0.1, 1.9], "RPBE": [-3.1, -0.2, 1.8], "range": [1.5, 1.3, 1.1], "range_without_RPBE": [1.5, 1.3, 1.1]}}, "backward": {"rev-vdW-DF2_zero_point_change_to_the_top_eV": -0.05, "rev-vdW-DF2_prefactor_over_the_top_at_300_°C_per_s": "1.6e+13", "log10_rate_constant_per_s": {"rev-vdW-DF2": [6.1, 7.4, 8.3], "r²SCAN+rVV10": [6.0, 7.3, 8.2], "optB88-vdW": [5.2, 6.6, 7.7], "RPBE": [6.0, 7.3, 8.2], "range": [0.9, 0.8, 0.6], "range_without_RPBE": [0.9, 0.8, 0.6]}}}, "in_rev-vdW-DF2": {"apart": {"NH*": "N to 2 Al and 1 Ta", "H*": "H to 2 Al", "N*": "N to 2 Al and 1 Ta"}, "along_the_path": {"before": {"eV_against_the_top_on_the_structures_mesh": -1.66, "parting_N1–H2_Å": 1.02, "bonded": "N to 2 Al and 1 Ta"}, "top": {"eV_against_the_top_on_the_structures_mesh": 0.0, "parting_N1–H2_Å": 1.66, "bonded": "N to 2 Al and 1 Ta; H to 1 Ta"}, "after": {"eV_against_the_top_on_the_structures_mesh": -0.82, "parting_N1–H2_Å": 3.73, "bonded": "N to 2 Al and 1 Ta; H to 2 Al"}}, "at_the_top": {"bonds_to_the_slab_Å": {"N1–Al(s)": [1.82, 1.83], "N1–Ta(s)": [2.28], "H2–Ta(s)": [1.92]}, "bader_charge_e": -2.17, "bader_charges_e": {"N1": -1.92, "H2": -0.26}, "work_function_eV": {"clean": 4.01, "with_it": 4.08}, "d_band_centre_of_the_bonded_atoms_when_clean_eV": 0.47, "largest_move_of_a_slab_atom_Å": 0.19, "wavenumbers_cm-1": "1119i 290 338 469 671 1388", "structure_Å": "N1 0.00 0.00 0.71; H2 -0.23 1.65 0.67; Ta(s) 0.02 1.27 -1.19; Al(s) 1.50 -0.85 0.11; Al(s) -1.48 -0.88 0.11"}}, "run_times": ["a search for a fragment's poses with the learned potential PET-MAD (86 atoms): 121 s on 16 vCPUs (AMD EPYC).", "a search for a step's saddles with the learned potential PET-MAD (86 atoms): 425 s on 16 vCPUs (Intel Xeon).", "rev-vdW-DF2 search for a saddle and its ends in our DFT code, with the learned potential PET-MAD choosing the steps (86 atoms): 367 s on 16 vCPUs (AMD EPYC).", "rev-vdW-DF2 relaxation of a slab in our DFT code (84 atoms): 35 s on 16 vCPUs (AMD EPYC).", "rev-vdW-DF2 single point on a slab in our DFT code, with a search for lower electronic states, 3 runs (84 to 86 atoms): 15 to 243 s each on 16 vCPUs (AMD EPYC, Intel Xeon).", "r²SCAN+rVV10 single point on a slab in our DFT code, with a search for lower electronic states, 2 runs (84 to 86 atoms): 89 to 306 s each on 16 vCPUs (AMD EPYC, Intel Xeon).", "optB88-vdW single point on a slab in our DFT code, with a search for lower electronic states, 2 runs (84 to 86 atoms): 43 to 49 s each on 16 vCPUs (AMD EPYC, Intel Xeon).", "RPBE single point on a slab in our DFT code, with a search for lower electronic states, 2 runs (84 to 86 atoms): 25 to 29 s each on 16 vCPUs (AMD EPYC).", "searches for saddles and their ends with a learned potential, and not DFT (86 atoms): 5 s on one shared H100.", "rev-vdW-DF2 force constants of an adsorbate by finite differences in our DFT code (86 atoms): 465 s on 16 vCPUs (Intel Xeon)."]}